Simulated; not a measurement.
{"formula": "Nb2WMn", "space_group": "P4/mmm", "property": "plasma frequency and Fermi velocity", "method": {"name": "r²SCAN", "program": "The DFT code and BoltzTraP2 26.3.1", "known_error": "In our tests on 28 metals, its plasma frequencies missed the measured ones by 13% in the median and were mostly too high, most of all in the magnets Fe and FeSn, at 1.7 and 2.6 times the measured."}, "notes": ["BoltzTraP2 interpolated the bands from 363 irreducible k-points. The sums over the Fermi surface are at 300 K, without spin–orbit coupling. The plasma frequency is Drude's, unscreened. All electrons are taken to have one mean free path λ, which isn't calculated. Correlations that make electrons heavier are left out.", "These are the figures of the magnetic order that is given, and can change much with that order.", "The remaining notes are on the crystal's structure and ground state.", "r²SCAN can give a metal moments that are too large, or that the real one lacks, and can choose the wrong order."], "caution": "The crystal's structure or ground state is in some doubt; see the notes after the results.", "structure": {"cell": {"a": 3.197, "c": 6.359}, "sites": [["Nb", "2g", 0, 0, 0.2505], ["W", "1c", 0.5, 0.5, 0], ["Mn", "1d", 0.5, 0.5, 0.5]], "relaxed_in": "r²SCAN", "starting_structure": "a calculated one from the Alexandria database"}, "values": {"plasma_frequency_eV": 4.62, "rms_fermi_velocity_1e5_m_per_s": 5.23, "resistivity_times_mean_free_path_1e-16_ohm_m2": 12.6, "lowest_plasma_frequency_eV": 3.2, "highest_plasma_frequency_eV": 5.19, "resistivity_times_mean_free_path_along_best_axis_1e-16_ohm_m2": 9.97, "resistivity_times_mean_free_path_along_worst_axis_1e-16_ohm_m2": 26.9}, "ground_state": {"method": "r²SCAN", "program": "dft", "energy_above_hull_meV_per_atom": 73, "magnetic_order": "antiferromagnetic"}, "notes_on_the_results": {"notes": ["The plasma frequency is 5.19 eV in the ab plane and 3.20 along c, with a root mean square of 4.62. On their own k-mesh, these sums have 0.49 states per eV and atom at the Fermi level.", "The resistivity times λ is 9.97 × 10⁻¹⁶ Ω m² in the ab plane and 26.9 along c, with a harmonic mean of 12.6.", "The remaining notes are on the crystal's structure and ground state.", "Against the structure on which the magnetic orders were first compared, the lowest one's relaxation strains the crystal by up to 1.4% and shifts atoms by up to 0.06 Å."]}, "run_times": {"this_property": ["r²SCAN single point with band energies, 5 runs (8 atoms, 676 k-points, spin-polarised): from 17 s (bands at 72 k-points) to 26 s (bands at 320 k-points) on 16 vCPUs (AMD EPYC), summing to 1.8 min.", "BoltzTraP2, band interpolation and Boltzmann transport, 3 runs (8 atoms, 20 bands): from 7 s (72 irreducible k-points) to 11 s (363 irreducible k-points) on 4 vCPUs (AMD EPYC), summing to 26 s.", "Together these used 30 vCPU-minutes."]}}